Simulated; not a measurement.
{"formula": "Nb2F5", "space_group": "Im-3m", "property": "a calculation that gave no result", "of": {"calculation": "a search for hops in a learned potential", "settings": {"ion": "F", "by": "interstitial"}}, "method": {"name": "a search for hops in a learned potential, for the crystal as relaxed in r²SCAN", "program": "UPET 0.3.1, and the DFT code"}, "notes": ["The remaining notes are on the crystal's structure and ground state.", "r²SCAN can choose the wrong magnetic order, or give one to a crystal that really has none."], "caution": "The crystal's structure or ground state is in some doubt; see the notes after the results.", "structure": {"cell": {"a": 8.202}, "sites": [["Nb", "12e", 0.2404, 0, 0], ["F", "6b", 0, 0.5, 0.5], ["F", "24h", 0, 0.2514, 0.2514]], "relaxed_in": "r²SCAN", "starting_structure": "a measured one from the Crystallography Open Database"}, "ground_state": {"method": "r²SCAN", "program": "dft", "energy_above_hull_meV_per_atom": 0, "magnetic_order": "ferromagnetic", "kind_of_order_is_decided_in_this_method": false}, "notes_on_the_results": {"notes": ["No barrier is given for interstitial F, since the search in the learned potential failed to reach the saddle of a hop that may decide the barrier. So DFT had no sound path to calculate. The search ran in the learned potential PET-OMat, in a supercell of 84 atoms that repeats every 11.6 Å, with the crystal's lattice held. The interstitial and its saddles were then relaxed again in a cell of 168 atoms (11.6 Å), whose energies are given. The potential has no notion of charge. The interstitial can rest in several forms. Form A is at (0.19, 0.19, 0.19), with 3 Nb at 2.23 Å and 6 F at 2.31 to 2.65 Å. Form B, which is 0.01 eV higher, is a pair of F atoms 2.24 Å apart that share one F2 site. Energies are counted from the interstitial's lowest form. The interstitial's lowest hops are one from form A to form B, of 1.14 Å, with its saddle at 0.17 eV; one from form B to form B, in which 3 atoms move, but not in step, by 1.56, 1.14 and 1.14 Å, at 0.78 eV. Of 5 candidate hops, 2 were followed to a saddle. The search dropped 1 of the 5 beforehand, for lying over about 5 eV halfway or for sliding to another resting place. As the potential relaxes them, without DFT, the hops that it followed to a saddle cross the crystal in all three directions at 0.78 eV, which is at best an upper limit. That figure doesn't count as a value. Halfway along, and roughly relaxed by the potential in the smaller cell, one hop whose saddle wasn't reached lies at 0.69 eV. The search broke down there, so that is no result. Every barrier, place, length and energy here, but the perfect crystal's, comes from structures that the learned potential relaxed and DFT didn't. Fixed settings of the search for hops, unless a run says otherwise: BFGS relaxes the defect's forms to 0.015 eV/Å or for 150 steps, whichever comes first. Each hop is first relaxed halfway along, in up to 5 of the roomiest ways past the atoms in between. Only hops that may bear on a barrier, and a few more, get a band, by one of those ways. Another way gets one only if its middle lies below that band's top, so a lower way can be missed. A band starts with 5 to 9 images between its ends, and has springs of 1 eV/Å² and the improved tangent. FIRE moves it to 0.3 eV/Å or for 25 steps, and then, with its top image climbing and looser limits for the others, to 0.04 eV/Å or for 80 steps. A band that passes a resting place is split there. A top image that hasn't settled is then moved on its own, by BFGS. A hop is given up if its ends relax to other places, if over 0.12 eV/Å is left on its top image, or if an atom jumps over 2.2 Å between images. In a larger cell BFGS relaxes each form and saddle to 0.01 eV/Å or for 110 steps, with a saddle kept from moving along its unstable mode, or along its band if none is found. It counts as lost there if its fastest atom's distance to one of its 4 nearest neighbours changes by over 0.3 Å. Any band still running 120 minutes into the search is stopped, and so is any relaxation at 180 minutes. Fixed settings of the denser bands in PET-OMat: up to 12 hops that still have no saddle, and may decide the easiest path or the barrier that was asked for, get such bands from two starts, and keep the lower. Those have 7 to 35 images between their ends, whatever number the run has set, and springs of 5 eV/Å². FIRE moves them whole for up to 250 steps, and only then do their top images climb, by BFGS. They are given up 220 minutes into the search, and in this potential the search's other two limits on time are 180 minutes longer than usual. Within one search, any second potential only recalculates the energies, with no atom moved, and its figures aren't given here.", "The remaining notes are on the crystal's structure and ground state.", "In r²SCAN, a gap as narrow as this crystal's is often half the real one, or less."]}, "run_times": {"this_calculation": ["The learned potential PET-OMat, relaxations and nudged elastic bands for an interstitial's hops, then single points of the smaller cell in MACE-MPA-0 (85 atoms, at least 2 paths, minima and saddles relaxed again with 169 atoms): 9.4 min on 16 vCPUs (AMD EPYC)."]}}